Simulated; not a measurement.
{"formula": "C26H16N8O4", "space_group": "P-1", "property": "relaxed structure and formation energy", "method": {"name": "r²SCAN+rVV10", "program": "dft", "known_error": "On molecular and organic crystals with hydrogen in our tests, none with a Hubbard U, it put 14 formation energies 0.1 eV per atom below their measured enthalpies, and made volumes 5% too small, on average. Its competing phases and elements may have used any of our builds. Put on one zero, their energies agreed within 0.13 meV per atom in nine of ten, but about one magnetic run in fifty ended in another state."}, "notes": ["The hull is built from a list of measured and predicted phases of these elements, in the same method. Most of those were relaxed by a learned potential and then loosely by DFT, which in a few left the potential's cell as it was.", "The formation energy leaves out zero-point energy, which matters with so much hydrogen, and in our tests those of compounds rich in N–H bonds lay 0.06 to 0.19 eV per atom below their measured enthalpies.", "The cohesive energy is relative to free atoms, and not to free molecules.", "An organic compound can lie far above the hull and still keep, since its bonds change only over high barriers.", "The groups are judged by their atoms' distances, and leave out bonds to metals.", "A label such as C1 counts that element's sites, in the structure's order.", "The formation energy is relative to graphite, H₂ molecules, O₂ molecules and N₂ molecules.", "Our list of phases has no other structure of this formula, so none was compared."], "caution": "Some of these results are doubtful; see the notes after them.", "values": {"formation_energy_eV_per_atom": -0.119, "energy_above_hull_meV_per_atom": 222, "cohesive_energy_eV_per_atom": 5.44, "band_gap_eV": 1.58, "gap_is_direct": false, "least_direct_gap_eV": 1.72, "density_g_per_cm3": 1.69, "volume_Å3_per_atom": 9.16, "magnetic_order": "none", "covalent_groups_of_non_metals_per_formula_unit": {"C26H16N8O4": 1}, "dimensions_of_bonding": 0, "is_polar": false, "nearest_neighbours_Å": {"H–O": 0.99, "H–N": 1.0, "C–H": 1.08, "C–N": 1.29, "C–O": 1.35, "C–C": 1.38}, "neighbours": {"C1, C5, C9, C11 and C13": "1 H at 1.08 Å and 2 C at 1.38 to 1.40 Å (C–C–C 118 to 121°)", "C2, C4, C8 and C12": "2 N at 1.29 to 1.39 Å and 1 C at 1.40 to 1.44 Å", "C3 and C6": "3 C at 1.38 to 1.44 Å", "C7 and C10": "1 O at 1.35 Å and 2 C at 1.38 to 1.40 Å", "H1, H3, H6, H7 and H8": "1 C at 1.08 Å", "H2 and H4": "1 O at 0.99 Å, facing 1 N at 1.92 to 1.96 Å (O–H···N 145 to 146°)", "H5": "1 N at 1.00 Å, facing 1 N at 2.41 Å (N–H···N 111°)", "O1 and O2": "1 H at 0.99 Å and 1 C at 1.35 Å", "N1, N3 and N4": "2 C at 1.29 to 1.38 Å (116 to 128° apart)", "N2": "1 H at 1.00 Å and 2 C at 1.39 Å (C–N–C 111°)"}, "lowest_mixture_of_other_formulas": [{"formula": "NH4CH2O2N", "space_group": "Ibam", "share_of_atoms": 0.407, "formation_energy_eV_per_atom": -0.731, "structure_is_from": "the Materials Project"}, {"formula": "C", "share_of_atoms": 0.407}, {"formula": "C3H6N6", "space_group": "P2_1/c", "share_of_atoms": 0.185, "formation_energy_eV_per_atom": -0.23}], "energy_above_that_mixture_meV_per_atom": 222}, "structure": {"cell": {"a": 4.58, "b": 8.926, "c": 12.251, "alpha": 91.7, "beta": 98.7, "gamma": 89.97}, "sites": [["C", "2i", 0.0098, 0.2001, 0.2081], ["C", "2i", 0.0407, 0.2786, 0.9258], ["C", "2i", 0.0254, 0.7013, 0.2623], ["C", "2i", 0.1176, 0.2744, 0.1231], ["C", "2i", 0.1256, 0.2355, 0.3164], ["C", "2i", 0.1266, 0.7751, 0.1773], ["C", "2i", 0.1477, 0.7257, 0.3718], ["C", "2i", 0.2096, 0.3994, 0.7851], ["C", "2i", 0.3454, 0.343, 0.3368], ["C", "2i", 0.3544, 0.8791, 0.1968], ["C", "2i", 0.3746, 0.833, 0.3933], ["C", "2i", 0.442, 0.4126, 0.2474], ["C", "2i", 0.4753, 0.9079, 0.3078], ["H", "2i", 0.0443, 0.1825, 0.3844], ["H", "2i", 0.1046, 0.419, 0.5843], ["H", "2i", 0.1636, 0.8821, 0.8149], ["H", "2i", 0.3324, 0.9101, 0.0446], ["H", "2i", 0.4043, 0.4284, 0.9542], ["H", "2i", 0.3479, 0.0105, 0.6731], ["H", "2i", 0.4459, 0.3769, 0.4194], ["H", "2i", 0.4754, 0.8564, 0.478], ["O", "2i", 0.0522, 0.6494, 0.4529], ["O", "2i", 0.4543, 0.9481, 0.1133], ["N", "2i", 0.0175, 0.7695, 0.9814], ["N", "2i", 0.243, 0.3821, 0.8989], ["N", "2i", 0.3376, 0.4824, 0.7219], ["N", "2i", 0.331, 0.3803, 0.141]], "relaxed_in": "r²SCAN+rVV10", "before_relaxation": {"source": "a measured one from the Crystallography Open Database", "space_group": "P-1", "cell": {"a": 4.691, "b": 9.106, "c": 12.41, "alpha": 92.71, "beta": 98.6, "gamma": 91.65}, "sites": [["C", "2i", 0.0143, 0.2049, 0.2033], ["C", "2i", 0.0331, 0.2839, 0.9246], ["C", "2i", 0.034, 0.7006, 0.262], ["C", "2i", 0.1192, 0.2791, 0.1204], ["C", "2i", 0.1343, 0.2386, 0.3097], ["C", "2i", 0.1345, 0.7726, 0.178], ["C", "2i", 0.1544, 0.7291, 0.3695], ["C", "2i", 0.1999, 0.402, 0.7854], ["C", "2i", 0.3542, 0.3436, 0.3311], ["C", "2i", 0.3582, 0.8766, 0.1979], ["C", "2i", 0.379, 0.8354, 0.391], ["C", "2i", 0.4479, 0.4133, 0.2443], ["C", "2i", 0.4781, 0.9076, 0.307], ["H", "2i", 0.0604, 0.1901, 0.3691], ["H", "2i", 0.0963, 0.415, 0.5851], ["H", "2i", 0.1464, 0.8683, 0.8181], ["H", "2i", 0.3508, 0.9136, 0.0509], ["H", "2i", 0.355, 0.4345, 0.9469], ["H", "2i", 0.3576, 0.0203, 0.6773], ["H", "2i", 0.4535, 0.3733, 0.4075], ["H", "2i", 0.4632, 0.856, 0.4668], ["O", "2i", 0.0586, 0.6563, 0.4518], ["O", "2i", 0.4592, 0.9455, 0.1155], ["N", "2i", 0.0218, 0.7639, 0.9843], ["N", "2i", 0.2317, 0.3874, 0.898], ["N", "2i", 0.3276, 0.4821, 0.7235], ["N", "2i", 0.3341, 0.3833, 0.1383]]}}, "measured": ["Measured at 294 K: a = 4.691 Å, b = 9.106 Å, c = 12.410 Å, α = 92.71°, β = 98.60° and γ = 91.65° (Ruf et al., Chemical communications (Cambridge, England), 2004; COD 7102596). The relaxed volume is 5.4% smaller. In the measured cell, the relaxed fractional coordinates put every atom but H within 0.11 Å of its measured place, and every H within 0.25 Å. A measured place of H is often rough, above all where it was found with X-rays, which hardly see H and put it too near the atom that it is bonded to."], "notes_on_the_results": {"notes": ["DFT reaches this structure both by itself and after a learned potential has taken the relaxation's first steps. No distortion of lower symmetry was looked for, except any that an order of spins or orbitals brings, so the crystal may be unstable against one.", "Its volume ends 5% smaller than in the measured structure from which it began. The calculation leaves out thermal and zero-point expansion.", "The strongest bonds, judged by their lengths, form separate C₂₆H₁₆O₄N₈ groups, and the shortest contact between those is H–O at 2.36 Å. Between atoms other than H it is O–O at 3.00 Å.", "No moments survive from a start with parallel spins.", "The band gap is indirect, from a point near k = (0.47, 0.41, −0.23) to the zone-boundary point k = (0, 0.5, −0.5). The least direct gap lies at a point near k = (0.48, 0.23, −0.5). Here k is in the reciprocal axes of the conventional cell.", "In our tests on crystals of molecules, so narrow a gap in r²SCAN+rVV10 was typically 25 to 40% narrower than HSE06's, which may itself be too narrow."]}, "run_times": {"relaxation_and_ground_state": ["The learned potential PET-MAD, first guess at the structure, which DFT may not use (54 atoms): 40 s on 4 vCPUs (AMD EPYC).", "r²SCAN+rVV10 single point, 2 runs (54 atoms, 20 k-points, spin-polarised): 13 to 14 s each on 16 vCPUs (AMD EPYC).", "r²SCAN+rVV10 relaxation, 4 runs (54 atoms): from 11 s (20 k-points, 2 steps) to 36 s (20 k-points, 14 steps) on 16 vCPUs (AMD EPYC), summing to 93 s.", "r²SCAN+rVV10 single point with band energies, 3 runs (54 atoms, 20 k-points): from 12 s (bands at 30 k-points) to 24 s (bands at 98 k-points) on 16 vCPUs (AMD EPYC), summing to 58 s.", "Together these used 50 vCPU-minutes."]}}